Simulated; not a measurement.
{"formula": "La2Si2O7", "space_group": "P2_1/c", "property": "barrier to an ion's migration", "of": {"ion": "La", "charge": 3, "mechanism": "interstitial", "path": "the easiest"}, "method": {"name": "HSE06 in a supercell, on paths from nudged elastic bands in the learned potential PET-MAD", "program": "The DFT code, with UPET 0.3.1 and ASE 3.30 for the paths", "known_error": "In our tests on 21 barriers of charged defects in insulators, nearly all of them vacancies, HSE06 missed the measured one by 0.16 eV on average and was too low in 17, where r²SCAN missed by 0.13 eV; none of those had a charge of over 2, for which supercells err more."}, "notes": ["The barrier is the least energy, above the lowest form of one isolated interstitial, at which the hops that were found join into an endless path. The energy to make the interstitial, its binding to other defects, and zero-point motion are left out.", "The potential's own figures, the hops' lengths and the size corrections come from structures that the learned potential PET-MAD relaxed and DFT didn't. The potential was trained on r²SCAN, and has no notion of charge.", "Each energy has its own size correction, for the strain between the defect and its periodic copies, which the potential finds in a cell of 264 atoms. By a sum over point charges, the charge's interaction with its copies makes the barrier too high by about 0.9 eV divided by the static permittivity, which wasn't calculated.", "HSE06 samples the supercell's whole zone with one special k-point.", "The search follows a limited number of forms and hops, and can miss a lower path.", "Fixed settings of the search for hops, unless a run says otherwise: BFGS relaxes the defect's forms to 0.015 eV/Å or for 150 steps, whichever comes first. Each hop is first relaxed halfway along, in up to 5 of the roomiest ways past the atoms in between. Only hops that may bear on a barrier, and a few more, get a band, by one of those ways. Another way gets one only if its middle lies below that band's top, so a lower way can be missed. A band starts with 5 to 9 images between its ends, and has springs of 1 eV/Å² and the improved tangent. FIRE moves it to 0.3 eV/Å or for 25 steps, and then, with its top image climbing and looser limits for the others, to 0.04 eV/Å or for 80 steps. A band that passes a resting place is split there. A top image that hasn't settled is then moved on its own, by BFGS. A hop is given up if its ends relax to other places, if over 0.12 eV/Å is left on its top image, or if an atom jumps over 2.2 Å between images. In a larger cell BFGS relaxes each form and saddle to 0.01 eV/Å or for 110 steps, with a saddle kept from moving along its band. Any band still running 120 minutes into the search is stopped, and so is any relaxation at 180 minutes.", "Fixed settings of DFT's correction of a hop: it takes up to 10 quasi-Newton steps, which start from the potential's force constants and move no atom over 0.2 Å. They end once the next is predicted to change the energy by under 0.02 eV, or 0.06 after the last that is allowed, and that change is added. A saddle whose first forces reach 0.15 eV/Å (rms) is also tested by a step off it, if any step is left. HSE06 takes its own such steps after the semilocal functional's, from that one's geometry and force constants wherever it has settled the cell.", "The remaining notes are on the crystal's structure and ground state.", "The gap in r²SCAN is typically 20 to 30% too narrow, by our tests."], "caution": "The crystal's structure or ground state is in some doubt; see the notes after the results.", "structure": {"cell": {"a": 5.444, "b": 8.794, "c": 14.23, "beta": 112.09}, "sites": [["La", "4e", 0.0201, 0.189, 0.2673], ["La", "4e", 0.346, 0.1097, 0.5891], ["Si", "4e", 0.2945, 0.7431, 0.028], ["Si", "4e", 0.4113, 0.5094, 0.6795], ["O", "4e", 0.0754, 0.6529, 0.0598], ["O", "4e", 0.2277, 0.7339, 0.9077], ["O", "4e", 0.2462, 0.5856, 0.7417], ["O", "4e", 0.2738, 0.035, 0.7538], ["O", "4e", 0.3345, 0.1683, 0.1734], ["O", "4e", 0.3315, 0.5821, 0.5668], ["O", "4e", 0.4294, 0.1445, 0.4208]], "relaxed_in": "r²SCAN", "starting_structure": "a calculated one from the Materials Project"}, "values": {"barrier_eV": 1.91, "path_crosses_the_crystal": "along b", "hops_calculated_in_DFT": [{"between": "two like interstitial sites", "atoms_move_by_Å": [3.51, 3.09], "saddle_above_the_lowest_form_eV": 1.91}], "neighbours_of_the_ion_that_moves_farthest": {"at_the_limiting_saddle": "6 O at 2.32 to 2.64 Å, 1 more O at 2.80 Å and 3 Si at 2.87 to 3.04 Å", "nearest_other_atom_there": "O at 3.05 Å", "nearest_O_there_had_they_not_moved": "2.07 to 3.41 Å", "nearest_O_when_it_is_on_its_lattice_site": "8 at 2.43 to 2.83 Å"}, "size_correction_in_the_barrier_eV": -0.24, "by_the_learned_potential_alone": {"barrier_eV": 1.47, "energies_along_the_limiting_hop_without_size_correction_eV": [0.0, 0.37, 1.45, 1.71, 1.48, 0.7, 0.0], "limiting_hop_bows_by_Å": 0.3}}, "ground_state": {"method": "r²SCAN", "program": "dft", "energy_above_hull_meV_per_atom": 5, "magnetic_order": "none"}, "notes_on_the_results": {"notes": ["The supercell has 88 atoms and repeats every 10.3 Å, with the crystal's lattice held. The interstitial is made by adding La³⁺, against a uniform background charge, so no polaron goes with it. A real interstitial may take a lower charge than that. The lattice is r²SCAN's, and HSE06's own could give another barrier. The potential has no notion of charge, so its own energies may be those of another charge.", "As the potential relaxes it, without DFT, the interstitial is at (0.19, 0.43, 0.44), with 9 O at 2.50 to 2.72 Å and 6 Si at 3.15 to 3.30 Å.", "For comparison, r²SCAN by the DFT code puts the limiting saddle 2.00 eV above the same form of the interstitial, with the same correction for the cell's size, where HSE06 has 1.91.", "On the interstitial as r²SCAN had relaxed it, HSE06 found forces of 0.10 eV/Å (rms), and took 1 step, which moved atoms by up to 0.09 Å. On the saddle as r²SCAN had relaxed it, HSE06 found forces of 0.11 eV/Å (rms), and took 1 step, which moved atoms by up to 0.08 Å.", "Of 4 candidate hops, the potential has a finished band for 3. With no correction for the cell's size, it has the limiting hop's top at 1.71 eV. The lowest hops that this calculation left to the potential are one of 3.40 Å, with its top at 1.75 eV; one of 3.43 Å, at 1.85 eV. Those with no finished band include one of 5.44 Å along a, whose roughly relaxed middle lies at 4.92 eV.", "HSE06's barrier was sought only for the easiest path. In the semilocal functional, the easiest path takes 2.00 eV, and joining hops into one network in all three directions takes 2.24 eV without a size correction, by a calculation that rests partly on structures which only the potential relaxed.", "In the supercell the potential has 1.71 eV for the saddle that limits its own easiest path, and on the same structures, with no atom moved, a second potential, PET-OMat, has 1.59 eV.", "The remaining notes are on the crystal's structure and ground state.", "The crystal lies 5 meV per atom above another structure of this formula, in space group P4_1."]}, "run_times": {"this_property": ["HSE06 single point, 5 runs: from 49 s (89 atoms, 1 k-point, charged cell) to 66 s (44 atoms, 6 k-points) on 16 vCPUs, summing to 4.8 min.", "r²SCAN single point, 10 runs: from 16 s (44 atoms, 6 k-points) to 32 s (89 atoms, 1 k-point, charged cell) on 4 vCPUs (AMD EPYC), summing to 4.4 min.", "The learned potential PET-MAD, relaxations and nudged elastic bands for an interstitial's hops, then single points of the smaller cell in PET-OMat (89 atoms, at least 3 paths, minima and saddles relaxed again with 265 atoms): 11 min on 16 vCPUs (AMD EPYC).", "The learned potential PET-MAD, finite-difference Hessian to precondition DFT's steps, 2 runs (89 atoms): 92 to 94 s each on 4 vCPUs (AMD EPYC).", "Together these used 4.8 vCPU-hours."]}}